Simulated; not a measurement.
{"film": "amorphous In–Ga–Zn oxide (In:Ga:Zn = 2:3:1)", "defect": "one added Cl", "series": "Added Cl atoms in amorphous In–Ga–Zn oxide (In:Ga:Zn = 2:3:1), from site to site", "method": "Plane-wave PAW DFT in our DFT code, at the one k-point (¼, ¼, ¼) and at the film's own fixed lattice. r²SCAN found the structures, with the middle of a smooth cutoff at 330 eV in the searches and then at 540 eV. HSE06, DD-PBE0 and HISS are single points at those structures, at 510 eV. DD-PBE0 has 1/ε∞ = 0.282 of exact exchange, by the film's calculated ε∞, and HISS is a double range-separated hybrid. An even number of electrons was relaxed without spin, and then tested for a lower magnetic state in r²SCAN, but not in the hybrids. \"HSE06, relaxed\" is no single point, but has each structure converged again in HSE06. At each charge DFT relaxed starting structures about the site. Where a first round of those gave a form of the wanted sort, with an even number of electrons, a learned potential proposed more. The lowest form of that sort was taken, which needn't be the lowest in the cell. Where hops were searched, it then settled, step by step, into any lower minimum that it reaches with its charge kept, either over less than 0.2 eV or, if that minimum is no hop away, by a way no higher than its lowest hop. The film wasn't annealed about it. Only the ion Cl⁻ was searched, between the film's atoms or in the place of an O that it pushes out. The first starts lay within about 3.5 Å of the chosen O, and were followed wherever they relaxed to. A formation energy has the Fermi level at the same method's conduction edge, counts Cl from ½Cl₂ at rest, and has Kumagai and Oba's correction for a charge's images. The edges are from a 2×2×2 mesh through Γ. Electrons that spread over more than a quarter of the atoms are the band's, and give no value. Atoms' charges and spins, lengths and harmonic wavenumbers are r²SCAN's, the last with all but the defect's own atoms held. A free energy adds the ideal gases, those atoms' modes and an O₂'s spin states, less the chosen O's three modes for each O of the film that those atoms include or replace, and no other change in the film's vibrations or edges. To see whether the glass itself had relaxed, each of r²SCAN's forms was undone and relaxed, which can miss a gain. A form one hop away wasn't, and may include one. It's the end of a hop that was recorded, and others may end lower. In, Ga and Zn count as bonded to O, F or N within 2.65, 2.35 and 2.5 Å, and to Cl within 0.35 more. Two anions are bonded within 2.1 Å, or 2.3 with Cl. A metal's count of O leaves out an added O₂. Its bond to O is broken or made if it passes that length by 0.15 Å on both sides. Coordinates are in Å from the middle of the defect's anions, or from the O that has most of a lone hole, as are a form's distances to the chosen site and to other forms. The film's change leaves out any atom that is added or taken out, with its bonds.", "film's_making": "The film is modelled by 8 cubic, periodic and stoichiometric cells of 174 atoms, with no surface and no hydrogen of their own. A learned potential cooled each from a melt, at 10 K/ps from 1,900 to 700 K, at no pressure. r²SCAN relaxed the cells to zero pressure, though a cube keeps a shear stress of about 1 GPa, and aged them: it put a vacancy (neutral, and +2) or a proton at each O, or a hydride beside each metal atom, relaxed, undid that and relaxed again, and kept any form that was over 0.04 eV lower with no O–O or metal–metal bond. A wider search can still find lower ones. A sputtered or ALD film isn't made so, and its structure may differ.", "known_errors": "At 30 sites of ten such defects in three compositions, r²SCAN's search was repeated with up to twice the starts and other random shakes. Of their 55 forms, 51 kept their energy within 0.05 eV. The other four differed by 0.3 to 0.5 eV (20 to 35% of r²SCAN's mean gap), two each way, so a search can miss a lower form. In cells four times as large, relaxed again in r²SCAN at the lower cutoff and with no new search, 55 formation energies moved by 0.13 eV, and 39 levels by 0.12 (root mean squares; both about 9% of that gap). Those of charged added O, of two holes and of two trapped electrons moved by up to 0.5. At the same structures, 16 r²SCAN levels differed in VASP by 0.04 eV, and 47 formation energies by 0.08 (root mean squares; 3 and 6% of that gap).", "lab_check": "No energy or level of this defect in an amorphous film was compared with a measurement, so those and their trends with composition are unchecked. In crystals, the enthalpies of making ZnCl₂, GaCl₃ and InCl₃ from their metals' oxides and Cl₂, with O₂ given off, were compared with measured ones, at 298 K and with r²SCAN's harmonic modes. HSE06's were 0.06 eV off for each Cl (a root mean square; 25% of these small enthalpies), within our bar of 0.2 eV, r²SCAN's 28%, DD-PBE0's 24% and HISS's 9%. HSE06's changes between metals were off by 12% of the measured changes, within our bar of 50%. None has dispersion, which would lower these open crystals, so errors may cancel there. HSE06's gap of amorphous InGaZnO₄ is 21% under measured ones, and DD-PBE0's and HISS's are 8 to 9% over.", "cell": {"atoms": "In24 Ga36 Zn12 O102", "side_Å": 12.98, "film's_density_g/cm³": 5.81}, "site": "cell 7, site 124, an O that was chosen at random, apart from its cell's others", "cell's_gap_eV": {"r²SCAN": 1.61, "HSE06": 2.69, "DD-PBE0": 3.7, "HISS": 3.66, "HSE06, relaxed": 2.75}, "calculated_static_permittivity_in_the_correction": 12.9, "charges": [{"charge": "−1", "starting_structures": "45", "it_is": "a chloride ion", "its_anions": [{"atom": "Cl", "its_metals_(and_how_many_O_each_has)": "In at 2.54 Å (4 O), Ga at 2.56 Å (4 O)", "Bader_charge_e": -0.67}], "from_the_chosen_site_Å": 3.03, "film's_change": {"furthest_move": "O by 2.57 Å", "move_over_0.5_Å": "2 O, 1 In and 1 Ga", "bonds_broken": "2 In–O and 2 Ga–O", "bonds_made": "2 In–O and 1 Ga–O"}, "atoms_within_3.5_Å_xyz": "Cl 0.00 0.00 0.00; In -0.58 0.28 -2.45; Ga -0.91 -2.25 0.82; Ga 2.15 -1.48 0.93; O -2.21 -1.71 -0.36; O 2.73 -0.67 -0.64; Zn -1.51 0.31 2.49; O 0.52 2.13 -1.94; O -0.17 1.70 2.45; O -1.05 -1.53 2.45; O 2.28 -0.06 2.14; O 0.94 -2.81 1.07; Ga 1.63 1.67 2.14; O -2.34 2.01 -1.19; O 2.39 2.31 0.57; O 0.90 -1.08 -3.08", "its_own_atoms'_wavenumbers_cm⁻¹": [250, 219, 167], "formation_energy_eV": {"r²SCAN": -0.93, "HSE06": -0.89, "DD-PBE0": -1.42, "HISS": -1.66, "HSE06, relaxed": -0.93}, "of_which_the_images'_correction_in_r²SCAN_eV": 0.09, "to_add_for_a_free_energy_eV": {"against": "1 bar of Cl₂", "100 °C": 0.35}}], "notes": ["HSE06's relaxation of the perfect film moved an atom by 0.5 Å, so its formation energies may include a change of the film's own."], "note_on_the_runs": "A run of rough relaxations has up to four, with the time of all and the steps of the longest.", "run_times": ["rough r²SCAN relaxations of a search, in our DFT code, 13 runs (174 to 175 atoms): 381 to 1,875 s each on 4 vCPUs (AMD EPYC, Intel Xeon).", "relaxations with a learned potential, and not DFT (175 atoms): 6 s on one shared H100.", "r²SCAN relaxation and single point, in our DFT code (175 atoms): 203 s on 8 vCPUs (AMD EPYC).", "single points in HSE06, DD-PBE0, HISS, with the search for lower states, in our DFT code (175 atoms): 43 s on one H100.", "HSE06 relaxation and single point, in our DFT code (175 atoms): 25 s on one H100.", "r²SCAN force constants by finite differences, in our DFT code, 2 runs (174 to 175 atoms): 198 to 262 s each on 8 vCPUs (AMD EPYC).", "the molecule Cl₂ in each method, with its modes, in our DFT code (2 atoms): 702 s on 8 vCPUs (Intel Xeon).", "rough r²SCAN relaxations of a search, in our DFT code (174 atoms): 10 s on one H200.", "r²SCAN relaxation and single point, in our DFT code (174 atoms): 14 s on one H200.", "single points in HSE06, DD-PBE0, HISS, with the search for lower states, in our DFT code (174 atoms): 54 s on one H200.", "HSE06 relaxation and single point, in our DFT code (174 atoms): 26 s on one H200.", "single points in r²SCAN, HSE06, DD-PBE0, HISS, with the search for lower states, in our DFT code (174 atoms): 125 s on one H200.", "single points in HSE06, with the search for lower states, in our DFT code (174 atoms): 35 s on one H200."]}